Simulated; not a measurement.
{"series": "Knocking atoms off Si(111), with one Cl on each top Si atom, then modified (Cl replaced by F: 9 in the cell, or 7.8 per nm²), along the normal", "what_changes": "the kicked atoms", "about": "These values are gathered from the members' own records, and the series may have further members that aren't given here. A pair of members is compared in the methods that have both. The methods disagree on it if two put it in opposite orders, each by more than any stated margin, and it's otherwise too close to tell if one is within that margin. Signs are counted likewise. A percentage is null where the mean size is within the margin. Agreement between methods doesn't show that they're right.", "quantities": [{"quantity": "the least kick that takes it off, in eV", "methods_and_checks": ["Molecular dynamics in r²SCAN in VASP, on few k-points, with each threshold found to within 3%. Where surfaces are compared, each has one site, chosen for its few bonds to the host, and beside a foreign atom if any is. It needn't be the easiest site. A group's atoms all get the same velocity, and the threshold for a recoil of just one of them could be quite different. A sample was searched again in other functionals. Three thresholds in r²SCAN were checked against electron-beam damage. A threshold's largest part is the energy to free an atom, which was checked by 24 elements' cohesive energies, without zero-point or spin–orbit terms. In r²SCAN those are a mean of 0.36 eV (6%) off, and the differences between elements 0.51 eV (25%), of which 94% have the right sign. The three thresholds meet the marks that were set beforehand, but those differences miss theirs, of 20%, so a comparison between elemental solids is rough."], "members": [{"member": "F from atom 63, with 1 bond to Si", "r²SCAN": 6.68}, {"member": "SiF from atom 54, with 3 bonds to Si", "r²SCAN": 7.3}]}, {"quantity": "the frozen removal energy, in eV", "methods_and_checks": ["In VASP, on few k-points. The energy to take the kicked atoms far away with every atom frozen, theirs and the slab's, as single points on the r²SCAN structure. The slab and the free atoms are each neutral, and each the lowest that a few starting spins led to. The other methods start from r²SCAN's electronic states, and only rVV10 has long-range dispersion. Nothing relaxes, so it's more than a desorption energy. It can't be measured."], "members": [{"member": "F from atom 63, with 1 bond to Si", "r²SCAN": 5.72, "r²SCAN+rVV10": 5.77, "PBEsol": 6.1, "RPBE": 5.5, "HSE06": 5.6}, {"member": "SiF from atom 54, with 3 bonds to Si", "r²SCAN": 6.08, "r²SCAN+rVV10": 6.26, "PBEsol": 5.89, "RPBE": 5.19, "HSE06": 6.21}], "agreement": {"margin": 0.1, "all methods": {"on_each_member's_sign": {"agree": 2, "disagree": 0}, "on_each_pair's_order": {"agree": 0, "disagree": 1}}, "r²SCAN+rVV10 against r²SCAN": {"on_each_member's_sign": {"agree": 2, "disagree": 0}, "on_each_pair's_order": {"agree": 1, "disagree": 0}, "mean_difference": 0.115, "mean_absolute_difference_as_percent_of_the_mean_size": 1.9, "mean_absolute_difference_in_changes_between_members_as_percent_of_their_mean_size": 36.1}, "PBEsol against r²SCAN": {"on_each_member's_sign": {"agree": 2, "disagree": 0}, "on_each_pair's_order": {"agree": 0, "disagree": 1}, "mean_difference": 0.095, "mean_absolute_difference_as_percent_of_the_mean_size": 4.8, "mean_absolute_difference_in_changes_between_members_as_percent_of_their_mean_size": 158.3}, "RPBE against r²SCAN": {"on_each_member's_sign": {"agree": 2, "disagree": 0}, "on_each_pair's_order": {"agree": 0, "disagree": 1}, "mean_difference": -0.555, "mean_absolute_difference_as_percent_of_the_mean_size": 9.4, "mean_absolute_difference_in_changes_between_members_as_percent_of_their_mean_size": 186.1}, "HSE06 against r²SCAN": {"on_each_member's_sign": {"agree": 2, "disagree": 0}, "on_each_pair's_order": {"agree": 1, "disagree": 0}, "mean_difference": 0.005, "mean_absolute_difference_as_percent_of_the_mean_size": 2.1, "mean_absolute_difference_in_changes_between_members_as_percent_of_their_mean_size": 69.4}}}]}